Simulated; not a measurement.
{"material": "amorphous Co₅₇B₃₂P₁₁", "nominal_atomic_percent": {"B": 32.0, "Co": 57.0, "P": 11.0}, "how_its_cells_were_made": "The learned potential PET-OMat-S 1.0 cooled 4 melts of about 100 atoms (starting temperature 2500 to 2700 K) at 70 to 73 K/ps, with its pressure corrected to DFT's, to 45% of their starting temperature, and then to 300 K in a few ps. VASP, in r²SCAN at one k-point, with collinear spin from a ferromagnetic start, then relaxed each glass's atoms and volume at 0 K. So fast a quench leaves more disorder than a real glass has, and the composition may really crystallise or unmix.", "cell": "Number 1 of 4. One cell's values scatter about the glass's.", "atoms_in_the_cell": {"B": 32, "Co": 57, "P": 11}, "structure": {"method": "A learned potential's quench, relaxed in r²SCAN by VASP.", "cubic_cell_side_angstrom": 9.666, "positions_angstrom": {"B": [[6.69, 8.75, 8.74], [6.02, 5.0, 5.84], [0.64, 2.17, 5.71], [1.0, 8.07, 8.61], [3.27, 3.19, 3.69], [9.63, 5.77, 6.46], [5.02, 2.88, 3.59], [7.02, 0.49, 6.06], [4.16, 7.58, 8.05], [4.22, 8.56, 1.48], [6.32, 3.75, 4.44], [8.69, 5.04, 3.39], [5.29, 9.63, 3.87], [7.62, 7.65, 7.74], [3.66, 1.54, 6.53], [3.75, 4.52, 6.66], [3.36, 6.64, 4.71], [4.0, 9.18, 6.93], [2.12, 4.44, 4.04], [7.17, 4.17, 7.08], [5.25, 0.53, 5.66], [0.28, 4.21, 8.81], [5.73, 7.32, 4.94], [1.8, 6.18, 3.96], [9.12, 8.23, 4.63], [6.27, 2.82, 7.73], [9.21, 1.84, 7.28], [8.84, 1.31, 9.13], [8.86, 9.1, 1.38], [2.0, 4.17, 7.74], [4.62, 6.17, 3.19], [0.63, 7.39, 3.13]], "Co": [[2.5, 3.11, 5.7], [3.24, 4.95, 2.44], [5.53, 7.9, 2.95], [9.46, 7.75, 6.79], [3.94, 1.36, 4.33], [3.59, 2.97, 8.07], [5.65, 4.22, 2.18], [3.42, 5.7, 8.5], [9.14, 0.42, 5.59], [6.44, 1.55, 4.23], [9.03, 1.45, 1.81], [7.22, 0.51, 0.36], [4.05, 8.56, 5.01], [8.12, 3.08, 8.6], [8.25, 7.75, 2.74], [1.01, 6.04, 8.3], [8.08, 0.04, 7.72], [0.58, 0.06, 0.02], [5.18, 0.6, 1.94], [4.89, 8.96, 9.32], [2.96, 7.47, 2.76], [8.27, 5.67, 7.94], [4.42, 4.71, 4.54], [2.74, 7.94, 9.58], [6.7, 5.78, 3.75], [9.35, 3.77, 0.98], [0.35, 9.41, 3.22], [7.85, 3.33, 3.19], [7.35, 6.75, 5.93], [5.95, 6.79, 8.56], [2.84, 0.48, 8.17], [4.66, 6.58, 0.97], [2.01, 5.55, 5.91], [4.54, 6.43, 6.34], [3.66, 2.61, 1.78], [2.65, 0.26, 1.47], [5.42, 1.05, 7.67], [2.06, 0.61, 5.76], [5.92, 8.55, 6.8], [0.35, 3.78, 4.42], [7.12, 8.81, 4.64], [1.56, 7.96, 4.86], [7.98, 7.58, 0.17], [0.75, 5.44, 2.49], [0.62, 7.56, 1.12], [0.21, 3.78, 6.85], [5.69, 2.74, 9.62], [9.47, 6.3, 4.61], [1.71, 1.89, 3.29], [5.12, 2.9, 6.03], [2.1, 4.07, 0.22], [5.43, 4.6, 7.84], [0.95, 2.27, 8.63], [8.0, 4.57, 5.39], [7.64, 2.35, 6.28], [2.43, 7.87, 7.09], [6.97, 5.01, 0.22]], "P": [[2.5, 9.52, 3.63], [9.19, 1.83, 3.96], [7.43, 2.84, 1.13], [6.73, 6.58, 1.68], [9.26, 5.81, 0.4], [1.41, 2.17, 1.12], [4.12, 1.27, 0.02], [4.32, 4.36, 0.35], [7.2, 0.04, 2.58], [2.29, 6.12, 0.89], [0.76, 0.04, 7.44]]}}, "density": {"method": "The volume that VASP's r²SCAN gave after the learned potential's quench.", "known_error": "Against 31 measured amorphous metals it was 3% high on average, and its root-mean-square error in a change was 9%.", "g_per_cm3": 7.44}}